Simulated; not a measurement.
{"formula": "Ba(IO3)2·H2O", "space_group": "C2/c", "property": "lattice thermal conductivity", "of": {"temperature_K": 300}, "method": {"name": "harmonic phonons by finite displacements in r²SCAN", "program": "Our DFT code for the forces and phonopy 4.13 for the interpolation, with our own scripts for the force constants and sums", "known_error": "In our tests of r²SCAN, 11 of 136 crystals with a measured structure had an imaginary mode, and in 7 crystals whose lowest mode was at 20i to 73i cm⁻¹, VASP's lay within 9 cm⁻¹ of it."}, "notes": ["Wavevectors q are in the reciprocal axes of the conventional cell.", "The values leave out spin–orbit coupling.", "The remaining notes are on the crystal's structure and ground state.", "The gap in r²SCAN is typically 20 to 30% too narrow, by our tests."], "structure": {"cell": {"a": 13.22, "b": 8.024, "c": 9.031, "beta": 131.3}, "sites": [["Ba", "4e", 0, 0.14, 0.25], ["H", "8f", 0.033, 0.2647, 0.8625], ["I", "8f", 0.1861, 0.4641, 0.6961], ["O", "4e", 0, 0.8045, 0.25], ["O", "8f", 0.0871, 0.3444, 0.0926], ["O", "8f", 0.1467, 0.0493, 0.6335], ["O", "8f", 0.1847, 0.4076, 0.5007]], "relaxed_in": "r²SCAN", "starting_structure": "a measured one from the Crystallography Open Database"}, "values": {"conductivity_W_per_m_K": null}, "ground_state": {"method": "r²SCAN", "program": "our DFT code", "energy_above_hull_meV_per_atom": 0, "magnetic_order": "none"}, "notes_on_the_results": {"notes": ["No conductivity was calculated, since the Boltzmann equation needs every phonon to be real.", "There are imaginary modes at 5 of the 6 wavevectors that were calculated. The lowest calculated mode is 30i cm⁻¹ at q = (1/2, 1/2, 0). It has 79% of its kinetic energy on O and 14% on I. O moves furthest. So the crystal would distort at 0 K, unless zero-point motion prevents it. Heat can make such a structure stable, which harmonic phonons can't show."]}, "run_times": {"this_property": ["Our DFT code, r²SCAN single point, 39 runs (24 atoms, 32 k-points): 14 to 28 s each on 4 vCPUs (AMD EPYC), summing to 13 min.", "Our DFT code, r²SCAN single point, 129 runs (48 atoms, 16 k-points): 12 to 24 s each on 16 vCPUs, summing to 36 min.", "Our DFT code, r²SCAN DFPT permittivity and Born charges with their ground state (24 atoms, 3×3×3 k-mesh, further k-points of its own for the field's response): 21 s on 16 vCPUs (AMD EPYC).", "phonopy, phonon spectrum and thermal properties from given force constants (24 atoms): 10 s on 4 vCPUs (AMD EPYC).", "phonopy, phonon density of states from given force constants (24 atoms): 5 s on 4 vCPUs (AMD EPYC).", "Together these used 11 vCPU-hours."]}}